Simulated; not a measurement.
{"formula": "VFe8", "space_group": "I4/mmm", "property": "relaxed structure and formation energy", "method": {"name": "r²SCAN", "program": "dft", "known_error": "On magnetic metals in our tests, it missed measured formation enthalpies by 0.08 eV per atom and volumes by 2% on average. Its competing phases and elements may have used any of our builds. Put on one zero, their energies agreed within 0.13 meV per atom in nine of ten, but about one magnetic run in fifty ended in another state."}, "notes": ["A learned potential took the relaxation's first steps, and DFT finished it. No distortion of lower symmetry was looked for, except any that an order of spins or orbitals brings, so the crystal may be unstable against one.", "The hull is built from a list of measured and predicted phases of these elements, in the same method. Most of those were relaxed by a learned potential and then loosely by DFT, which in a few left the potential's cell as it was.", "In our tests the cohesive energies of 22 transition metals missed by 0.4 eV per atom on average, and a compound carries its elements' errors in proportion.", "The states at the Fermi level are averaged over about 0.1 eV.", "A label such as Fe1 counts that element's sites, in the structure's order.", "The formation energy is relative to bcc V and ferromagnetic bcc Fe.", "Our list of phases has no other structure of this formula, so none was compared.", "r²SCAN puts the magnetic metals Cr, Fe and Co too low in energy beside many of their compounds, so one that has been made can seem unstable, most of all where that element is among its competing phases. In our tests, the formation energies of CoSb, Co₂P, Zr₂Co, HfCo₂, FeGe, FeSi and Cr₃Si lay about 0.1 to 0.2 eV per atom above measured ones, but those of Pt's alloys with Cr or Fe (CrPt₃, FePt, FePt₃ and Fe₃Pt) lay about as far below.", "r²SCAN can give a metal moments that are too large, or that the real one lacks, and can choose the wrong order."], "values": {"formation_energy_eV_per_atom": -0.06, "energy_above_hull_meV_per_atom": 11, "cohesive_energy_eV_per_atom": 4.73, "band_gap_eV": 0.0, "states_at_fermi_level_per_eV_per_atom": 0.55, "unenhanced_sommerfeld_coefficient_mJ_per_K2_per_mol_of_atoms": 1.3, "density_g_per_cm3": 7.8, "volume_Å3_per_atom": 11.78, "magnetic_order": "ferrimagnetic", "kind_of_order_is_decided_in_this_method": true, "net_moment_μB_per_formula_unit": 17.86, "dimensions_of_bonding": 3, "is_polar": false, "nearest_neighbours_Å": {"Fe–Fe": 2.46, "V–Fe": 2.49}, "neighbours": {"V": "12 Fe (8 at 2.49 and 4 at 2.85 Å) and 2 V at 2.92 Å", "Fe1": "12 Fe (6 at 2.46 to 2.49 and 6 at 2.83 to 2.92 Å) and 2 V at 2.49 Å", "Fe2": "13 Fe (8 at 2.47 to 2.49 and 5 at 2.82 to 2.92 Å) and 1 V at 2.85 Å"}, "lowest_mixture_of_other_formulas": [{"formula": "VFe7", "space_group": "I4/mmm", "share_of_atoms": 0.889, "formation_energy_eV_per_atom": -0.08, "structure_is_from": "our own calculations"}, {"formula": "Fe", "share_of_atoms": 0.111}], "energy_above_that_mixture_meV_per_atom": 11}, "structure": {"cell": {"a": 8.524, "c": 2.918}, "sites": [["V", "2a", 0, 0, 0], ["Fe", "8h", 0.3322, 0.3322, 0], ["Fe", "8i", 0.3348, 0, 0]], "relaxed_in": "r²SCAN", "before_relaxation": {"source": "a calculated one from the Open Quantum Materials Database", "space_group": "I4/mmm", "cell": {"a": 8.449, "c": 2.874}, "sites": [["V", "2a", 0, 0, 0], ["Fe", "8h", 0.3332, 0.3332, 0], ["Fe", "8i", 0.3342, 0, 0]]}}, "notes_on_the_results": {"notes": ["The relaxed crystal is itself among the listed phases, one from OQMD."]}, "run_times": {"relaxation_and_ground_state": ["The learned potential PET-OMat, first guess at the structure, which DFT may not use (9 atoms): 11 s on 4 vCPUs (AMD EPYC).", "r²SCAN single point (9 atoms, 81 k-points, spin-polarised): 19 s on 4 vCPUs (AMD EPYC).", "r²SCAN single point, 2 runs (9 atoms, 648 k-points, spin-polarised, light settings): 36 to 79 s each on 16 vCPUs (AMD EPYC).", "r²SCAN relaxation, 4 runs (spin-polarised): from 10 s (9 atoms, 375 k-points, 7 steps) to 47 s (18 atoms, 225 k-points, 14 steps) on 16 vCPUs (AMD EPYC), summing to 1.7 min.", "r²SCAN single point, 6 runs (9 atoms): from 11 s (648 k-points, light settings) to 25 s (768 k-points, spin-polarised) on 4 vCPUs (AMD EPYC), summing to 1.8 min.", "r²SCAN single point, 52 runs (spin-polarised): from 9 s to 55 s (both of those: 9 atoms, 648 k-points, light settings) on 16 vCPUs (AMD EPYC), summing to 16 min.", "r²SCAN single point with band energies (9 atoms, 768 k-points, bands at 229 k-points, spin-polarised): 18 s on 16 vCPUs (AMD EPYC).", "Together these used 5.5 vCPU-hours."]}}